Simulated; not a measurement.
{"formula": "Zr2Ir3Pt3", "space_group": "Pmmm", "property": "relaxed structure and formation energy", "method": {"name": "r²SCAN", "program": "our DFT code", "known_error": "On alloys and other crystals with few anions or none in our tests, it missed measured formation enthalpies by 0.05 eV per atom and volumes by 1.5% on average. Its competing phases and elements may have used any of our builds. Put on one zero, their energies agreed within 0.13 meV per atom in nine of ten, but about one magnetic run in fifty ended in another state."}, "notes": ["A learned potential took the relaxation's first steps, and DFT finished it. No distortion of lower symmetry was looked for, except any that an order of spins or orbitals brings, so the crystal may be unstable against one.", "The values with spin–orbit coupling rest on a further run, with no atom moved. All the others leave it out. In our tests on six compounds, our DFT code and VASP differed by 0.01 eV per atom on average in the coupling's effect on the formation energy.", "The hull is built from a list of measured and predicted phases of these elements, in the same method. Most of those were relaxed by a learned potential and then loosely by DFT, which in a few left the potential's cell as it was.", "In our tests the cohesive energies of 22 transition metals missed by 0.4 eV per atom on average, and a compound carries its elements' errors in proportion.", "The states at the Fermi level are averaged over about 0.1 eV.", "A label such as Ir1 counts that element's sites, in the structure's order.", "The formation energy is relative to ω-Zr (lower in r²SCAN than its usual form), fcc Ir and fcc Pt.", "Our list of phases has no other structure of this formula, so none was compared."], "values": {"formation_energy_eV_per_atom": -0.941, "energy_above_hull_meV_per_atom": 19, "cohesive_energy_eV_per_atom": 7.17, "band_gap_eV": 0.0, "states_at_fermi_level_per_eV_per_atom": 0.53, "unenhanced_sommerfeld_coefficient_mJ_per_K2_per_mol_of_atoms": 1.24, "density_g_per_cm3": 17.66, "volume_Å3_per_atom": 15.8, "magnetic_order": "none", "formation_energy_with_spin_orbit_eV_per_atom": -0.923, "band_gap_with_spin_orbit_eV": 0.0, "states_at_fermi_level_with_spin_orbit_per_eV_per_atom": 0.52, "dimensions_of_bonding": 3, "is_polar": false, "nearest_neighbours_Å": {"Zr–Ir": 2.78, "Ir–Pt": 2.79, "Pt–Pt": 2.81}, "neighbours": {"Zr": "6 Ir (2 at 2.78, 2 at 2.80 and 2 at 2.82 Å) and 6 Pt (4 at 2.83 and 2 at 2.84 Å) [cuboctahedron]", "Ir1": "4 Zr at 2.78 Å, 4 Pt at 2.81 Å and 4 Ir at 2.83 Å [cuboctahedron]", "Ir2": "4 Zr at 2.82 Å and 8 Pt at 2.83 Å [cuboctahedron]", "Ir3": "4 Pt at 2.79 Å, 4 Zr at 2.80 Å and 4 Ir at 2.83 Å [cuboctahedron]", "Pt1": "4 Pt at 2.81 Å, 4 Ir at 2.83 Å and 4 Zr at 2.84 Å [cuboctahedron]", "Pt2": "6 Ir (2 at 2.79, 2 at 2.81 and 2 at 2.83 Å), 2 Pt at 2.81 Å and 4 Zr at 2.83 Å [cuboctahedron]"}, "shortest_distances_of_other_pairs_Å": {"Zr–Zr": 3.88}, "lowest_mixture_of_other_formulas": [{"formula": "ZrIr3", "space_group": "Pm-3m", "share_of_atoms": 0.5, "formation_energy_eV_per_atom": -0.802, "structure_is_from": "the Materials Project"}, {"formula": "ZrPt3", "space_group": "P6_3/mmc", "share_of_atoms": 0.5, "formation_energy_eV_per_atom": -1.119, "structure_is_from": "the Materials Project"}], "energy_above_that_mixture_meV_per_atom": 19}, "structure": {"cell": {"a": 3.983, "b": 4.028, "c": 7.877}, "sites": [["Zr", "2q", 0, 0, 0.2464], ["Ir", "1b", 0.5, 0, 0], ["Ir", "1d", 0.5, 0, 0.5], ["Ir", "1e", 0, 0.5, 0], ["Pt", "1g", 0, 0.5, 0.5], ["Pt", "2t", 0.5, 0.5, 0.248]], "relaxed_in": "r²SCAN", "before_relaxation": {"source": "a calculated one from the Alexandria database", "space_group": "Pmmm", "cell": {"a": 4.016, "b": 4.053, "c": 7.947}, "sites": [["Zr", "2q", 0, 0, 0.2466], ["Ir", "1b", 0.5, 0, 0], ["Ir", "1d", 0.5, 0, 0.5], ["Ir", "1e", 0, 0.5, 0], ["Pt", "1g", 0, 0.5, 0.5], ["Pt", "2t", 0.5, 0.5, 0.2479]]}}, "notes_on_the_results": {"notes": ["No lower state came from starting with parallel or opposed spins."]}, "run_times": {"relaxation_and_ground_state": ["The learned potential PET-MAD, first guess at the structure, which DFT may not use (8 atoms): 8 s on 4 vCPUs (Intel Xeon).", "Our DFT code, r²SCAN single point, 11 runs (8 atoms): from 9 s (64 k-points, spin-polarised) to 26 s (700 k-points) on 4 vCPUs (AMD EPYC), summing to 2.9 min.", "Our DFT code, r²SCAN single point, 2 runs (16 atoms, spin-polarised, light settings): 16 s (160 k-points) and 18 s (150 k-points) on 16 vCPUs (AMD EPYC).", "Our DFT code, r²SCAN relaxation, 2 runs (8 atoms, 4 steps): 8 s (294 k-points) and 16 s (700 k-points) on 16 vCPUs (AMD EPYC).", "Our DFT code, r²SCAN single point with band energies (8 atoms, 392 k-points, bands at 296 k-points): 9 s on 16 vCPUs (AMD EPYC).", "Our DFT code, r²SCAN single point with density of states (8 atoms, 144 k-points, 1,152-point k-mesh for the density of states): 24 s on 4 vCPUs (AMD EPYC).", "Our DFT code, r²SCAN+SOC single point with density of states (8 atoms, 144 k-points, 1,152-point k-mesh for the density of states): 28 s on 16 vCPUs (AMD EPYC).", "Together these used 39 vCPU-minutes."]}}